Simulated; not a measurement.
{"formula": "KCrMo2O8", "space_group": "P-3m1", "property": "relaxed structure and formation energy", "method": {"name": "r²SCAN+U (U = 1 eV on Cr and 2.7 eV on Mo)", "program": "dft", "known_error": "On oxides and halides with a U in our tests, it missed measured formation enthalpies by 0.03 eV per atom and volumes by 1% on average. Its competing phases and elements may have used any of our builds. Put on one zero, their energies agreed within 0.13 meV per atom in nine of ten, but about one magnetic run in fifty ended in another state."}, "notes": ["The hull is built from a list of measured and predicted phases of these elements, in the same method. Most of those were relaxed by a learned potential and then loosely by DFT, which in a few left the potential's cell as it was.", "The energies of the metals with a U, and of O₂, F₂ and Cl₂, each have a shift that is fitted to measured formation enthalpies.", "A label such as O1 counts that element's sites, in the structure's order.", "The formation energy is relative to bcc K, Cr's fitted energy, Mo's fitted energy and O₂'s fitted energy.", "Its gap is called direct or indirect in the zone of the magnetic cell, which is twice as large as the crystal's primitive cell and folds its bands.", "In our tests on oxides, the gap in r²SCAN with a U missed measured ones by 0.5 eV on average, and was about as often too wide as too narrow.", "r²SCAN+U can choose the wrong magnetic order, or give one to a crystal that really has none."], "values": {"formation_energy_eV_per_atom": -2.127, "energy_above_hull_meV_per_atom": 6, "band_gap_eV": 2.97, "gap_is_direct": false, "least_direct_gap_eV": 3.11, "density_g_per_cm3": 3.51, "volume_Å3_per_atom": 16.21, "magnetic_order": "antiferromagnetic", "kind_of_order_is_decided_in_this_method": true, "net_moment_μB_per_formula_unit": 0.0, "dimensions_of_bonding": 3, "is_polar": false, "nearest_neighbours_Å": {"Mo–O": 1.72, "Cr–O": 1.96, "K–O": 2.83}, "neighbours": {"K": "12 O (6 at 2.83 and 6 at 3.26 Å)", "Cr": "6 O at 1.96 Å [CrO₆ octahedron]", "Mo": "4 O (1 at 1.72 and 3 at 1.78 Å) [MoO₄ tetrahedron]", "O1": "1 Mo at 1.72 Å and 3 K at 3.26 Å", "O2": "1 Mo at 1.78 Å, 1 Cr at 1.96 Å (Mo–O–Cr 162°) and 1 K at 2.83 Å"}, "shortest_distances_of_other_pairs_Å": {"K–Cr": 3.52, "Cr–Mo": 3.69, "K–Mo": 3.73}, "lowest_mixture_of_other_formulas": [{"formula": "Cr2Mo3O12", "space_group": "Pbcn", "share_of_atoms": 0.472, "formation_energy_eV_per_atom": -2.062, "structure_is_from": "the Materials Project"}, {"formula": "K2Mo2O7", "space_group": "P-1", "share_of_atoms": 0.458, "formation_energy_eV_per_atom": -2.135, "structure_is_from": "the Materials Project"}, {"formula": "Cr2O3", "space_group": "R-3c", "share_of_atoms": 0.069, "formation_energy_eV_per_atom": -2.375, "structure_is_from": "the Materials Project"}], "energy_above_that_mixture_meV_per_atom": -10}, "structure": {"cell": {"a": 5.651, "c": 7.033}, "sites": [["K", "1a", 0, 0, 0], ["Cr", "1b", 0, 0, 0.5], ["Mo", "2d", "1/3", "2/3", 0.2556], ["O", "2d", "1/3", "2/3", 1.0106], ["O", "6i", 0.1607, 0.8393, 0.3345]], "relaxed_in": "r²SCAN+U (U = 1 eV on Cr and 2.7 eV on Mo)", "before_relaxation": {"source": "a calculated one from the Open Quantum Materials Database", "space_group": "P-3m1", "cell": {"a": 5.662, "c": 6.894}, "sites": [["K", "1a", 0, 0, 0], ["Cr", "1b", 0, 0, 0.5], ["Mo", "2d", "1/3", "2/3", 0.2469], ["O", "2d", "1/3", "2/3", 0.9932], ["O", "6i", 0.1601, 0.8399, 0.3288]]}}, "notes_on_the_results": {"notes": ["DFT reaches this structure both by itself and after a learned potential has taken the relaxation's first steps. No distortion of lower symmetry was looked for, except any that an order of spins or orbitals brings, so the crystal may be unstable against one.", "Through its 6 O, Cr shares corners with 6 Mo. Through its 4 O, Mo shares corners with 3 Cr. That count leaves out K.", "The crystal lies 6 meV per atom above another structure of this formula, one from the Materials Project in space group C2/c. That structure has a formation energy of −2.133 eV per atom and 16.3 Å³ per atom, and is listed with 24 atoms in its primitive cell. On its own mesh of k-points, that structure's gap is 2.7 eV in r²SCAN+U (a full calculation may find another magnetic order, and a gap that differs by about 1 eV).", "Occupations of the d shells' natural orbitals, out of 1 for each spin, with U = 1 eV on Cr and 2.7 eV on Mo: Cr, majority 0.97, 0.96 × 2, 0.28 × 2 and minority 0.23 × 2, 0.10, 0.09 × 2; Mo, 0.42, 0.41, 0.40, 0.39, 0.38 in both spins."]}, "run_times": {"relaxation_and_ground_state": ["The learned potential PET-OMat, first guess at the structure, which DFT may not use (12 atoms): 7 s on 4 vCPUs (AMD EPYC).", "r²SCAN+U single point, 10 runs: from 6 s (12 atoms, 36 k-points, light settings) to 39 s (12 atoms, 288 k-points, spin-polarised) on 4 vCPUs, summing to 3.1 min.", "r²SCAN+U single point (24 atoms, 144 k-points, spin-polarised): 28 s on 16 vCPUs (Intel Xeon).", "r²SCAN+U relaxation (12 atoms, 4×4×4 k-mesh, spin-polarised, 6 steps): 8 s on 16 vCPUs (Intel Xeon).", "r²SCAN+U relaxation (12 atoms, 36 k-points, spin-polarised, 6 steps): 38 s on 4 vCPUs (Intel Xeon).", "r²SCAN+U single point with band energies, 2 runs (24 atoms, 144 k-points, spin-polarised): 30 s (bands at 75 k-points) and 30 s (bands at 45 k-points) on 16 vCPUs (AMD EPYC).", "Together these used 41 vCPU-minutes."]}}